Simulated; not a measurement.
{"material": "amorphous Hf₆₆Al₃₄ oxide", "nominal_atomic_percent": {"Al": 12.01, "Hf": 23.32, "O": 64.66}, "how_its_cells_were_made": "The learned potential PET-MAD-S 1.6 cooled 6 melts of about 100 atoms (starting temperature 3900 to 4500 K) at 86 to 99 K/ps, with its pressure corrected to DFT's, to 45% of their starting temperature, and then to 300 K in a few ps. VASP, in r²SCAN+rVV10 without spin, then relaxed each glass's atoms and volume at 0 K. Springs kept the hot anions from pairing. So fast a quench leaves more disorder than a real glass has, and the composition may really crystallise or unmix.", "cell": "Number 1 of 6. One cell's values scatter about the glass's.", "atoms_in_the_cell": {"Al": 12, "Hf": 23, "O": 64}, "structure": {"method": "A learned potential's quench, last relaxed in r²SCAN+rVV10 by our DFT code.", "cubic_cell_side_angstrom": 10.582, "positions_angstrom": {"Al": [[3.25, 8.63, 8.55], [7.56, 8.52, 5.71], [3.63, 3.19, 0.35], [7.25, 7.54, 2.71], [1.37, 3.9, 6.77], [1.24, 2.44, 1.9], [1.92, 6.43, 8.95], [8.9, 4.51, 2.24], [1.63, 6.3, 6.01], [0.34, 4.46, 0.35], [9.52, 2.84, 7.27], [1.08, 4.61, 3.48]], "Hf": [[10.35, 8.57, 7.32], [2.44, 7.64, 2.26], [7.99, 3.24, 9.75], [10.21, 7.5, 0.49], [5.33, 0.2, 6.55], [7.84, 8.88, 9.07], [2.37, 10.4, 0.44], [4.89, 6.43, 5.57], [10.02, 0.83, 9.74], [5.43, 0.44, 9.9], [2.71, 9.34, 5.36], [2.24, 1.02, 7.45], [4.58, 5.51, 2.61], [3.64, 2.78, 4.8], [10.06, 8.22, 3.83], [5.07, 6.03, 9.92], [5.06, 10.41, 2.91], [8.09, 10.26, 1.54], [4.97, 3.25, 7.91], [8.68, 0.54, 4.73], [6.48, 2.64, 2.37], [7.24, 5.94, 7.72], [8.61, 4.42, 5.21]], "O": [[1.45, 0.32, 9.22], [1.19, 9.99, 6.56], [8.13, 4.09, 7.63], [9.5, 5.56, 0.91], [1.8, 4.75, 5.15], [4.59, 9.87, 4.77], [9.4, 9.39, 5.57], [7.12, 5.62, 5.7], [6.81, 9.59, 0.02], [2.39, 5.59, 2.7], [0.85, 0.94, 1.16], [8.1, 7.64, 4.26], [8.66, 8.02, 1.78], [1.57, 8.51, 0.6], [1.62, 8.8, 3.82], [3.68, 9.64, 7.22], [7.57, 1.08, 3.17], [6.5, 6.04, 2.34], [1.51, 8.08, 8.37], [9.57, 10.1, 3.14], [4.08, 6.66, 0.97], [8.26, 7.78, 7.16], [3.7, 1.43, 0.3], [10.09, 3.3, 9.89], [4.16, 1.29, 8.22], [9.52, 9.6, 0.11], [8.5, 1.32, 0.38], [4.04, 4.19, 9.54], [4.83, 3.74, 1.55], [3.06, 7.31, 6.0], [3.05, 3.17, 6.85], [5.44, 2.22, 6.17], [1.66, 5.45, 7.58], [7.07, 10.28, 5.54], [3.91, 9.59, 9.85], [7.72, 3.62, 1.14], [9.4, 10.03, 8.26], [5.24, 5.3, 7.39], [6.37, 10.2, 8.18], [4.86, 1.81, 3.52], [8.95, 2.3, 5.62], [6.17, 2.3, 9.31], [6.01, 0.91, 1.31], [10.56, 3.65, 2.11], [6.42, 7.34, 9.08], [5.93, 7.94, 6.13], [7.76, 3.75, 3.54], [4.28, 7.2, 3.7], [1.09, 5.97, 10.36], [6.53, 9.15, 2.65], [8.78, 1.79, 8.44], [3.47, 9.65, 2.07], [2.92, 0.95, 5.5], [0.26, 7.31, 5.67], [10.24, 4.32, 6.44], [4.63, 4.57, 4.47], [0.46, 7.19, 2.41], [1.94, 3.49, 0.65], [0.71, 2.33, 7.4], [9.88, 5.2, 3.81], [3.62, 6.95, 8.89], [2.03, 2.87, 3.44], [9.46, 7.46, 9.17], [6.75, 4.91, 9.53]]}}, "density": {"method": "The volume that VASP's r²SCAN+rVV10 gave after the learned potential's quench.", "known_error": "It was 4% from the measured density (root mean square) in 45 oxide glasses and dense films.", "g_per_cm3": 7.64}, "thermal_conductivity": {"method": "Calculated by the harmonic theory of Allen and Feldman, in r²SCAN+rVV10 without spin, by our plane-wave PAW DFT code. That relaxed the cell's atoms again at its volume, to 0.003 eV/Å, and found its force constants by perturbation theory, at 500 eV and Γ. They were interpolated to 4×4×4 wavevectors, with the long-ranged forces of the Born charges. A mode's diffusivity sums its couplings to the others by the heat flux, and we gave that sum's delta function a Gaussian's standard deviation of 1.3 meV, which is four spacings of the lower half of the modes. The modes have Bose–Einstein statistics, and the structure is frozen at every temperature. Anharmonicity, the long free paths of sound waves, any electrons' heat and a film's interfaces are left out.", "known_error": "It usually reads low, and it failed its check on films. For about 55 bulk oxide glasses at room temperature, it gave a median 0.8 of the measured value, and 0.65 to 1.1 for eight in ten. About a quarter of those were measured as diffusivities, which we multiplied by our own heat capacities. For 19 oxide and nitride films the median was 0.8 too, but that range was 0.5 to 1.6, and it predicted the changes between one laboratory's films no better than assuming none. In–Zn and In–Ga–Zn oxides read 0.45 to 0.75, and no oxide of Hf or Zr could be checked. Other temperatures are nearly unchecked, and the cold values can be much lower still, as Si₃N₄'s was at 100 K.", "at_300_k_w_per_m_k": 0.888, "along_x_y_and_z_at_300_k_w_per_m_k": [0.898, 0.864, 0.901], "by_temperature_w_per_m_k": {"100 K": 0.396, "150 K": 0.57, "200 K": 0.708, "250 K": 0.811, "300 K": 0.888, "400 K": 0.986, "500 K": 1.04, "600 K": 1.08}}, "dielectric_response": {"method": "Perturbation theory in r²SCAN+rVV10 by our DFT code, on a shifted 2×2×2 mesh, with the ions' part from the harmonic modes at Γ. One soft mode can dominate that part in a cell.", "known_error": "These weren't themselves checked against measurements. In 356 oxide cells both constants were a median 2% above those of a method in VASP, whose static constant erred by about 25% against measured oxides. That one was 1.6 to 1.8 times too high for five of nine films with much La or Zr, and only 0.4 to 0.6 of the four highest measured constants, those of Nb₂O₅, SrTa₂O₆, LaLuO₃ and a bismuth borate.", "electronic_dielectric_constant": 3.89, "static_dielectric_constant": 16.5, "mean_born_charges_e": {"Al": 2.95, "Hf": 4.88, "O": -2.31}}, "run_times": ["r²SCAN+rVV10 relaxation, perturbation theory with a field and Allen–Feldman sums in our DFT code (99 atoms): 713 s on 16 vCPUs (AMD EPYC)."]}